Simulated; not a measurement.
{"formula": "PaTa6Cl18", "space_group": "R-3", "property": "relaxed structure and formation energy", "method": {"name": "r²SCAN+rVV10", "program": "dft", "known_error": "On compounds of Pa to Cm in our tests, with or without rVV10, it missed over 50 measured formation enthalpies by 0.07 to 0.08 eV per atom and 147 volumes by 2.2% on average. Its competing phases and elements may have used any of our builds. Put on one zero, their energies agreed within 0.13 meV per atom in nine of ten, but about one magnetic run in fifty ended in another state."}, "notes": ["The values with spin–orbit coupling rest on a further run, with no atom moved and the spins started along c. All the others leave it out. With Pa to Cm we haven't tested the coupling's effect on the formation energy against measurement, and it can differ much between functionals and between programs.", "The hull is built from a list of measured and predicted phases of these elements, in the same method. Most of those were relaxed by a learned potential and then loosely by DFT, which in a few left the potential's cell as it was.", "In our tests the cohesive energies of 22 transition metals missed by 0.4 eV per atom on average, and a compound carries its elements' errors in proportion.", "In our tests the cohesive energies of Th to Cm missed by up to 1 eV per atom.", "A label such as Cl1 counts that element's sites, in the structure's order.", "The formation energy is relative to tetragonal Pa, bcc Ta and Cl₂ molecules.", "Our list of phases has no other structure of this formula, so none was compared.", "Few compounds of Pa have been made, so a missing competing phase is likelier than usual.", "A partly filled 5f shell has several states in r²SCAN, and a calculation can end in one that is up to 0.1 eV per atom above the lowest, with another gap and another ranking of the magnetic orders.", "The moments on protactinium are the spins alone, without the orbital moment, which opposes the spin and is usually as large or larger. The real moments on protactinium, and their order, may be quite different, or they may vanish.", "Protactinium has no stable isotope, so this crystal is radioactive.", "With spin–orbit coupling a gap in r²SCAN+rVV10 is usually too narrow, so it needn't be nearer the real one than the gap without.", "r²SCAN+rVV10 can choose the wrong magnetic order, or give one to a crystal that really has none."], "caution": "Some of these results are doubtful; see the notes after them.", "values": {"formation_energy_eV_per_atom": -1.721, "energy_above_hull_meV_per_atom": 0, "cohesive_energy_eV_per_atom": 4.94, "band_gap_eV": 0.83, "gap_is_direct": false, "least_direct_gap_eV": 0.88, "density_g_per_cm3": 5.11, "volume_Å3_per_atom": 25.39, "magnetic_order": "ferromagnetic", "kind_of_order_is_decided_in_this_method": false, "net_moment_μB_per_formula_unit": 1.0, "formation_energy_with_spin_orbit_eV_per_atom": -1.716, "band_gap_with_spin_orbit_eV": 0.71, "dimensions_of_bonding": 3, "is_polar": false, "nearest_neighbours_Å": {"Ta–Cl": 2.45, "Pa–Cl": 2.66}, "neighbours": {"Pa": "6 Cl at 2.66 Å [PaCl₆ octahedron]", "Ta": "5 Cl (1 at 2.45, 3 at 2.46 and 1 at 2.70 Å) and 4 Ta at 2.85 Å", "Cl1": "1 Pa at 2.66 Å and 1 Ta at 2.70 Å", "Cl2": "2 Ta at 2.45 and 2.46 Å (71° apart)", "Cl3": "2 Ta at 2.46 Å (71° apart)"}, "lowest_mixture_of_other_formulas": [{"formula": "Ta3Cl7", "space_group": "Cmce", "share_of_atoms": 0.8, "formation_energy_eV_per_atom": -1.56, "structure_is_by_analogy": true}, {"formula": "PaCl4", "space_group": "I4_1/amd", "share_of_atoms": 0.2, "formation_energy_eV_per_atom": -2.295, "structure_is_from": "the Materials Project"}], "energy_above_that_mixture_meV_per_atom": -14}, "structure": {"cell": {"a": 9.293, "c": 25.458}, "sites": [["Pa", "3a", 0, 0, 0], ["Ta", "18f", 0.0394, 0.1935, 0.5457], ["Cl", "18f", 0.0323, 0.248, 0.9398], ["Cl", "18f", 0.056, 0.2486, 0.1673], ["Cl", "18f", 0.0472, 0.2319, 0.3901]], "relaxed_in": "r²SCAN+rVV10", "before_relaxation": {"source": "a guess, made by putting other elements into another crystal's structure, and relaxing or resizing it with learned potentials", "space_group": "R-3", "cell": {"a": 9.604, "c": 25.633}, "sites": [["Pa", "3a", 0, 0, 0], ["Ta", "18f", 0.0482, 0.1911, 0.5458], ["Cl", "18f", 0.0093, 0.2306, 0.9402], ["Cl", "18f", 0.0473, 0.2679, 0.1662], ["Cl", "18f", 0.0573, 0.229, 0.3908]]}}, "notes_on_the_results": {"notes": ["DFT reaches this structure both by itself and after a learned potential has taken the relaxation's first steps. No distortion of lower symmetry was looked for, except any that an order of spins or orbitals brings, so the crystal may be unstable against one.", "Through its 6 Cl, Pa shares corners with 6 Ta. Through its 5 Cl, Ta shares corners with 1 Pa and 4 Ta (Ta–Cl–Ta 71°).", "The magnetic order is undecided, since the lowest states are too close to rank with confidence. The spins lie 9.3 Å or more apart and hardly couple, so they would be paramagnetic at all but the lowest temperatures.", "The band gap is indirect, from the zone-boundary point k = (0, 0, 1.5) to the zone-boundary point k = (0, 0.5, 1). Both edges of the gap belong to the majority spin. The least direct gap within one spin lies at the zone-boundary point k = (0, 0, 1.5). r²SCAN puts the filled 5f levels of protactinium too high and the empty ones too low, so the real gap may be much wider than r²SCAN's, as it was by 1.5 to 2 eV in our tests of three dioxides. Here k is in the reciprocal axes of the conventional cell."]}, "run_times": {"relaxation_and_ground_state": ["The learned potential PET-MAD, first guess at the structure, which DFT may not use (25 atoms): 13 s on 4 vCPUs (AMD EPYC).", "r²SCAN+rVV10 single point, 11 runs: from 8 s (25 atoms, 50 k-points, light settings) to 65 s (50 atoms, 32 k-points, spin-polarised, light settings) on 16 vCPUs (Intel Xeon), summing to 5.2 min.", "r²SCAN+rVV10 relaxation, 3 runs (25 atoms, spin-polarised): from 26 s (50 k-points, 2 steps) to 34 s (16 k-points, 5 steps) on 16 vCPUs (Intel Xeon), summing to 88 s.", "r²SCAN+rVV10 single point with band energies, 3 runs (25 atoms, spin-polarised): from 14 s (25 k-points, bands at 12 k-points) to 80 s (4×4×4 k-mesh, bands at 40 k-points) on 16 vCPUs (Intel Xeon), summing to 2.2 min.", "r²SCAN+rVV10+SOC single point with band energies, 2 runs (25 atoms, 25 k-points): 47 s (bands at 12 k-points) and 55 s (with a search for the band edges over many further k-points) on 16 vCPUs (Intel Xeon).", "Together these used 2.8 vCPU-hours."]}}